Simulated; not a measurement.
{"formula": "ZnGaSn", "space_group": "I4mm", "property": "Bader charges", "method": {"name": "r²SCAN, with Bader's analysis of the density", "program": "our DFT code", "known_error": "In our tests on over 100 crystals, our DFT code's and VASP's mean charges of an element differed by 0.01 e in the median, and by about 0.3 e at most, in perchlorates, where our DFT code's match a calculation with all the electrons."}, "notes": ["A Bader charge is not an oxidation state: in a salt it's usually smaller, and in an alloy it also counts how the atoms share the space.", "Our own script averages the atoms' charges, and gives any maximum of the density on a bond between two like atoms of a non-metal or metalloid to those atoms.", "Electrons between the atoms, as in an electride, count as an atom's unless the density has a maximum there.", "The values leave out spin–orbit coupling.", "The remaining notes are on the crystal's structure and ground state.", "r²SCAN puts grey tin, the reference for Sn, about 0.1 eV per atom too far below white tin, the metal (against the real difference in Mehl et al., arXiv:2010.07168). So a metal's formation energy can be about 0.1 eV too high for each Sn atom, as our fit to measured intermetallics also finds, with a wide scatter. That changes its energy above the hull only where elemental Sn is a competing phase."], "structure": {"cell": {"a": 3.122, "c": 12.424}, "sites": [["Zn", "2a", 0, 0, 0], ["Ga", "2a", 0, 0, 0.3657], ["Sn", "2a", 0, 0, 0.6738]], "relaxed_in": "r²SCAN", "starting_structure": "a calculated one from the Alexandria database"}, "values": {"mean_charges_e": {"Zn": 0.03, "Ga": -0.03, "Sn": 0.0}, "mean_basin_volumes_Å3": {"Zn": 16.6, "Ga": 19.2, "Sn": 24.7}}, "ground_state": {"method": "r²SCAN", "program": "our DFT code", "energy_above_hull_meV_per_atom": 217, "magnetic_order": "none"}, "run_times": {"this_property": ["Our DFT code, r²SCAN single point with Bader charges (3 atoms, 3,888 k-points): 32 s on 4 vCPUs (Intel Xeon)."]}}